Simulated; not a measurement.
{"material": "amorphous Fe₆₂B₂₁Si₁₀Mo₇", "nominal_atomic_percent": {"B": 21.0, "Fe": 62.0, "Mo": 7.0, "Si": 10.0}, "how_its_cells_were_made": "The learned potential PET-OMat-S 1.0 cooled 4 melts of about 100 atoms (starting temperature 2400 to 2600 K) at 65 to 72 K/ps, with its pressure corrected to DFT's, to 45% of their starting temperature, and then to 300 K in a few ps. VASP, in r²SCAN at one k-point, with collinear spin from a ferromagnetic start, then relaxed each glass's atoms and volume at 0 K. So fast a quench leaves more disorder than a real glass has, and the composition may really crystallise or unmix.", "cell": "Number 4 of 4. One cell's values scatter about the glass's.", "atoms_in_the_cell": {"B": 22, "Fe": 64, "Mo": 7, "Si": 10}, "structure": {"method": "A learned potential's quench, relaxed in r²SCAN by VASP.", "cubic_cell_side_angstrom": 10.319, "positions_angstrom": {"B": [[0.31, 1.97, 3.39], [9.96, 8.55, 8.34], [7.07, 8.97, 6.76], [0.96, 2.52, 9.36], [4.84, 7.5, 3.03], [0.36, 4.81, 7.58], [4.54, 0.86, 9.09], [7.27, 6.2, 4.15], [7.36, 3.02, 2.74], [2.31, 2.77, 0.13], [6.61, 6.44, 0.68], [4.45, 1.44, 2.75], [9.42, 1.12, 7.1], [7.0, 2.89, 6.16], [6.55, 5.98, 8.11], [9.25, 5.61, 8.0], [7.2, 10.02, 2.85], [3.96, 8.18, 6.0], [4.36, 8.02, 9.11], [5.43, 0.08, 0.21], [4.39, 6.38, 5.76], [7.84, 3.29, 9.27]], "Fe": [[6.39, 1.37, 1.65], [5.42, 7.54, 7.38], [3.12, 7.22, 4.34], [0.52, 0.38, 4.9], [5.2, 8.21, 0.71], [6.08, 3.85, 0.39], [6.91, 7.71, 9.4], [5.87, 9.66, 8.56], [9.15, 6.19, 3.3], [8.27, 7.33, 7.63], [8.31, 7.54, 5.26], [9.9, 4.06, 9.4], [6.38, 3.86, 7.97], [4.96, 1.61, 7.11], [3.58, 9.53, 7.65], [6.67, 5.72, 6.12], [4.96, 5.9, 9.49], [7.3, 0.95, 6.96], [0.55, 0.3, 2.3], [0.4, 7.01, 7.19], [3.3, 4.44, 4.58], [1.88, 8.75, 6.09], [5.83, 7.81, 4.96], [4.43, 3.12, 8.98], [1.4, 2.92, 4.87], [7.57, 9.82, 4.82], [1.41, 4.67, 0.9], [0.2, 2.56, 1.19], [9.5, 3.71, 3.16], [7.84, 5.39, 9.62], [2.84, 6.76, 0.08], [1.73, 8.54, 8.85], [9.68, 5.06, 5.65], [8.33, 9.92, 8.61], [5.26, 9.91, 5.93], [6.63, 1.57, 9.49], [0.39, 7.3, 4.79], [5.23, 3.67, 5.61], [1.45, 0.72, 0.14], [8.67, 1.28, 2.93], [7.3, 5.14, 2.17], [2.94, 5.55, 2.53], [1.88, 5.44, 6.18], [7.22, 9.45, 0.88], [3.71, 1.87, 4.65], [4.11, 1.75, 0.67], [3.23, 8.15, 2.08], [4.96, 6.0, 1.63], [0.66, 2.67, 7.21], [4.42, 5.1, 7.28], [2.68, 1.58, 8.57], [0.92, 6.94, 2.25], [6.91, 7.68, 2.75], [8.24, 3.05, 0.89], [9.76, 9.13, 0.0], [8.68, 3.59, 7.33], [5.31, 5.7, 3.95], [0.67, 0.13, 7.97], [9.31, 1.78, 9.07], [2.33, 2.6, 2.46], [3.69, 4.24, 0.67], [3.49, 9.64, 10.18], [7.48, 4.17, 4.49], [9.39, 9.39, 6.37]], "Mo": [[0.07, 6.64, 9.71], [2.2, 4.51, 8.76], [6.35, 1.67, 4.3], [9.26, 8.92, 3.04], [9.0, 2.19, 5.24], [5.06, 3.53, 2.8], [5.09, 9.7, 3.3]], "Si": [[2.39, 0.84, 6.32], [3.0, 6.96, 7.76], [1.46, 8.71, 0.81], [3.07, 3.21, 6.71], [1.57, 8.93, 3.61], [9.49, 5.04, 1.2], [2.92, 0.18, 2.08], [8.85, 0.76, 0.71], [1.07, 5.15, 3.87], [8.59, 7.35, 1.07]]}}, "density": {"method": "The volume that VASP's r²SCAN gave after the learned potential's quench.", "known_error": "Against 31 measured amorphous metals it was 3% high on average, and its root-mean-square error in a change was 9%.", "g_per_cm3": 7.2}}